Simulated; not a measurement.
{"formula": "CrSe2", "space_group": "P-3m1", "property": "band gap", "method": {"name": "HSE06, without phonons or spin–orbit coupling", "program": "dft", "known_error": "In our tests HSE06 left no gap in two magnets that are measured to have one of about 1 eV or more."}, "notes": ["The calculation keeps the crystal's symmetry, so it could miss a gap that needs orbitals or charges to order, or atoms to pair.", "The remaining notes are on the crystal's structure and ground state.", "Without a U, r²SCAN+rVV10 can turn an insulating sulfide or selenide with moments into a metal, as r²SCAN did GaV₄S₈ in our tests, though most such metals had no gap in HSE06 either.", "r²SCAN+rVV10 can give a metal moments that are too large, or that the real one lacks, and can choose the wrong order.", "r²SCAN's large moments on Cr made several metals' volumes over 5% too large in our tests."], "values": {"band_gap_eV": 0.0}, "measured": ["Measured on CrSe2 (1H (trigonal prismatic) monolayer, P63/mmc): band gap 0.75 eV (monolayer, film, nanostructure, scanning tunneling spectroscopy)."], "structure": {"cell": {"a": 3.516, "c": 5.671}, "sites": [["Cr", "1a", 0, 0, 0], ["Se", "2d", "1/3", "2/3", 0.253]], "relaxed_in": "r²SCAN+rVV10", "starting_structure": "a calculated one from the Alexandria database"}, "ground_state": {"method": "r²SCAN+rVV10", "program": "dft", "energy_above_hull_meV_per_atom": 43, "band_gap_eV": 0.0, "magnetic_order": "ferromagnetic"}, "notes_on_the_results": {"notes": ["Neither spin has a gap at the Fermi level in HSE06.", "The remaining notes are on the crystal's structure and ground state.", "The crystal's relaxation began in space group C2/m with 6 atoms in the primitive cell, and ended within 0.03 Å of the higher symmetry of space group P-3m1."]}, "run_times": {"this_property": ["HSE06 single point with band energies, 2 runs (3 atoms, 256 k-points, bands at 7 k-points, spin-polarised): 15 to 30 s each on 16 vCPUs (Intel Xeon).", "PBEsol+U single point, 6 runs (3 atoms, 48 k-points, spin-polarised): 5 to 7 s each on 4 vCPUs (Intel Xeon), summing to 34 s.", "PBEsol+U search for the lowest filling of the orbitals (3 atoms, 48 k-points, spin-polarised, light settings): 3 s on 4 vCPUs (Intel Xeon).", "Together these used 14 vCPU-minutes."]}}